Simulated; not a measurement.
{"guest": "Pt", "face": "Ir(111)", "about": "Pt in place of Ir, from the face inwards. That bears on whether it gathers at the face of a growing film of Ir, or is buried in it. The face was cut from the crystal with a = 3.86 Å.", "method": "Plane-wave PAW DFT in VASP 6.6.1, with its usual datasets at 450 eV. rev-vdW-DF2 made the structures, from the proposals of the learned potential PET-MAD. RPBE, BEEF-vdW and r²SCAN+rVV10 are single points on those, with all lengths scaled to each one's own lattice. The face is an ideal one, in a small cell with no other defect, and energies are electronic unless they say otherwise. The slab is Ir54, 11.1 Å thick with its lowest 18 atoms held, in a cell of 0.58 nm² by 24.6 Å. Its k-mesh is 3×3 for structures and 4×4 shifted for energies, which are extrapolated from a Gaussian smearing of 0.2 eV, and have a dipole correction. The slab's runs have no spin, and each state was tested for a magnet from one start in rev-vdW-DF2. Against rev-vdW-DF2's, lengths are +0.7% in RPBE, +0.6% in BEEF-vdW, -0.4% in r²SCAN+rVV10. The guest is counted from solid Pt, and the atom that it replaces from solid Ir.", "search": "One Ir atom was replaced in each of 3 of its planes. At each site, PET-MAD relaxed 32 starts up to 1.5 Å off the site, and DFT the lowest one or two that stayed within 2.4 Å of it and left the other atoms on theirs. Any structure in which whole planes of the film had slid was set aside, even if lower, since these values are for the unfaulted film. The guest may be lower between the atoms, on top of the face, or where a neighbour has filled the site, none of which is sought here, and nor is any barrier.", "known_errors": ["Our check against measurements, mostly quoted ones, had only lone atoms in pure metals, with no halogen and only two on a lattice site. It added the interstitials' zero-point energies. For the deepest H's energy against the enthalpy of solution in the bulk, in 14 cases (H), rev-vdW-DF2 was off by a mean 0.11 eV (24% of their mean size), and by 21% in the changes between them, which met our mark. The first figure is 42% in RPBE, 52% in BEEF-vdW and 23% in r²SCAN+rVV10. For the face's state against the deepest, beside the enthalpy of segregation, in 15 cases (C, S, Si and H), rev-vdW-DF2 was off by a mean 0.29 eV (23% of their mean size), and by 56% in the changes between them, which missed our mark. The first figure is 25% in RPBE, 25% in BEEF-vdW and 30% in r²SCAN+rVV10. Those on a lattice site were off by 0.70 eV (50%) and 0.75 eV (79%), against measurements that we had marked beforehand as weak.", "In random samples, the differences between a case's states and tops moved by a mean 0.01 eV (1% of their mean size) and at most 0.10 eV, in 174 cases, with two more k-points each way in rev-vdW-DF2. Lone atoms' formation energies then moved by a mean 0.01 eV (1% of their mean size) and at most 0.14 eV, in 171 cases. The Bader charges' grid wasn't tested.", "Our DFT code, a second code with its own datasets, differed on the energies between states and tops by a mean 0.02 eV (1% of their mean size) and at most 0.14 eV, in 122 cases, and in r²SCAN+rVV10 by a mean 0.02 eV (1% of their mean size) and at most 0.15 eV, in 122 cases. It didn't repeat the formation energies.", "On lattice sites, a larger slab moved those differences in rev-vdW-DF2 by a mean 0.11 eV (13% of their mean size) and at most 0.53 eV, in 18 cases, and the formation energies by a mean 0.09 eV (5% of their mean size) and at most 0.59 eV, in 20 cases.", "Between the atoms, a larger slab moved those differences in rev-vdW-DF2 by a mean 0.08 eV (4% of their mean size) and at most 0.37 eV, in 9 cases, and the formation energies by a mean 0.05 eV (4% of their mean size) and at most 0.20 eV, in 9 cases.", "With three times the starts, on the same potential, 1 of 119 states and 1 of 15 tops were new or over 0.05 eV lower."], "sites": [{"site_under_the_outermost_atoms_Å": 0.0, "the_guest_lies": "in the site", "formation_energy_eV": {"rev-vdW-DF2": -0.34, "RPBE": -0.34, "BEEF-vdW": -0.33, "r²SCAN+rVV10": -0.34, "range": "0.01 eV, 3% of their mean size", "signs": "agree"}, "energy_over_that_at_4.4_Å_eV": {"rev-vdW-DF2": -0.55, "RPBE": -0.56, "BEEF-vdW": -0.57, "r²SCAN+rVV10": -0.57, "range": "0.02 eV, 4% of their mean size", "signs": "agree"}, "in_rev-vdW-DF2": {"move_off_the_site_Å": 0.1, "height_over_the_clean_face's_outermost_atoms_Å": 0.1, "nearest_neighbours_Å": {"Ir": [2.76, 2.76, 2.76, 2.76, 2.76, 2.76, 2.78, 2.78, 2.78]}, "bader_charge_e": -0.2, "largest_move_of_a_film_atom_Å": 0.03, "it_and_its_neighbours_Å": "Pt 0.00 0.00 0.10; Ir -1.38 -2.39 0.00; Ir 1.38 -2.39 0.00; Ir -1.38 2.39 0.00; Ir -2.76 0.00 0.00; Ir 1.38 2.39 0.00; Ir 2.76 0.00 0.00; Ir 0.00 -1.57 -2.19; Ir 1.36 0.79 -2.19; Ir -1.36 0.79 -2.19"}}, {"site_under_the_outermost_atoms_Å": 2.2, "the_guest_lies": "in the site", "formation_energy_eV": {"rev-vdW-DF2": 0.28, "RPBE": 0.28, "BEEF-vdW": 0.3, "r²SCAN+rVV10": 0.3, "range": "0.02 eV, 7% of their mean size", "signs": "agree"}, "energy_over_that_at_4.4_Å_eV": {"rev-vdW-DF2": 0.07, "RPBE": 0.06, "BEEF-vdW": 0.06, "r²SCAN+rVV10": 0.08, "range": "0.02 eV, of values near zero", "signs": "agree"}, "in_rev-vdW-DF2": {"move_off_the_site_Å": 0.0, "height_over_the_clean_face's_outermost_atoms_Å": -2.18, "nearest_neighbours_Å": {"Ir": [2.74, 2.74, 2.74, 2.74, 2.74, 2.74, 2.75, 2.75, 2.75, 2.75, 2.75, 2.75]}, "bader_charge_e": -0.11, "largest_move_of_a_film_atom_Å": 0.06, "it_and_its_neighbours_Å": "Pt 0.00 0.00 -2.18; Ir 1.38 0.80 -4.41; Ir -1.38 0.80 -4.41; Ir 0.00 -1.59 -4.41; Ir 0.00 1.63 0.02; Ir 1.41 -0.82 0.02; Ir -1.41 -0.82 0.02; Ir -1.38 -2.38 -2.18; Ir -1.37 2.38 -2.18; Ir 2.75 0.00 -2.18; Ir 1.37 2.38 -2.18; Ir -2.75 0.00 -2.18; Ir 1.38 -2.38 -2.18"}}, {"site_under_the_outermost_atoms_Å": 4.4, "the_guest_lies": "in the site", "formation_energy_eV": {"rev-vdW-DF2": 0.21, "RPBE": 0.22, "BEEF-vdW": 0.25, "r²SCAN+rVV10": 0.23, "range": "0.04 eV, 18% of their mean size", "signs": "agree"}, "in_rev-vdW-DF2": {"move_off_the_site_Å": 0.0, "height_over_the_clean_face's_outermost_atoms_Å": -4.4, "nearest_neighbours_Å": {"Ir": [2.74, 2.74, 2.75, 2.75, 2.75, 2.75, 2.75, 2.75, 2.75, 2.75, 2.75, 2.75]}, "bader_charge_e": -0.16, "largest_move_of_a_film_atom_Å": 0.03, "it_and_its_neighbours_Å": "Pt 0.00 0.00 -4.40; Ir -1.37 -0.79 -2.16; Ir 1.37 -0.79 -2.16; Ir 0.00 1.58 -2.16; Ir 1.37 0.79 -6.64; Ir -1.37 0.79 -6.64; Ir 0.00 -1.59 -6.64; Ir 2.75 0.00 -4.40; Ir 1.38 2.38 -4.40; Ir -1.38 2.38 -4.40; Ir -2.75 0.00 -4.40; Ir -1.38 -2.38 -4.40; Ir 1.38 -2.38 -4.40"}}], "run_times": ["rev-vdW-DF2 single points on a crystal at several volumes in VASP, 2 runs (1 atoms): 353 to 359 s each on 16 vCPUs (AMD EPYC, Intel Xeon).", "RPBE single points on a crystal at several volumes in VASP, 2 runs (1 atoms): 21 to 35 s each on 16 vCPUs (AMD EPYC).", "BEEF-vdW single points on a crystal at several volumes in VASP, 2 runs (1 atoms): 226 to 467 s each on 16 vCPUs (AMD EPYC, Intel Xeon).", "r²SCAN+rVV10 single points on a crystal at several volumes in VASP, 2 runs (1 atoms): 80 to 132 s each on 16 vCPUs (AMD EPYC).", "a search with the learned potential PET-MAD, 4 runs (54 atoms): 39 to 59 s each on 16 vCPUs (AMD EPYC).", "rev-vdW-DF2 relaxation of a slab in VASP, with the learned potential PET-MAD choosing the steps, 5 runs (54 atoms): 666 to 1,068 s each on 16 vCPUs (AMD EPYC, Intel Xeon).", "rev-vdW-DF2 single point on a slab in VASP, with Bader's charges by critic2, 4 runs (54 atoms): 412 to 495 s each on 16 vCPUs (AMD EPYC, Intel Xeon).", "RPBE, BEEF-vdW and r²SCAN+rVV10 single points on a slab in VASP, 4 runs (54 atoms): 1,674 to 3,025 s each on 16 vCPUs (AMD EPYC, Intel Xeon).", "rev-vdW-DF2 test for spin in VASP, 4 runs (54 atoms): 945 to 1,838 s each on 16 vCPUs (AMD EPYC, Intel Xeon)."]}